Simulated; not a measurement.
{"formula": "Ti2CuH2", "space_group": "I4/mmm", "property": "magnetic ground state among collinear orders", "method": {"name": "r²SCAN", "program": "dft", "known_error": "On metals with no moment on V to Ni or in an f shell in our tests, it told rightly whether a magnet has a net moment or is an antiferromagnet in 4 of 7, gave moments to 7 of 18 that have no magnetic order, and made weak magnets' moments several times too large. Its competing phases and elements may have used one too. Put on one zero, their energies agreed within 0.13 meV per atom in nine of ten, but about one magnetic run in fifty ended in another state."}, "notes": ["The moments are spins alone, and a site's is that within a sphere whose radius is about 0.4 of its atom's shortest bond."], "caution": "Some of these results are doubtful; see the notes after them.", "values": {"magnetic_order": "antiferromagnetic", "kind_of_order_is_decided_in_this_method": true, "net_moment_μB_per_formula_unit": 0.0, "site_moments_μB": {"Ti": [0.19, -0.19]}, "list_of_orders": [{"order": "the ground state's order (spins opposed in all of the Ti–Ti pairs at 2.94 Å)", "energy_meV_per_magnetic_atom": -5.8}, {"order": "no moments", "energy_meV_per_magnetic_atom": 0}]}, "structure": {"cell": {"a": 3.115, "c": 10.305}, "sites": [["Ti", "4e", 0, 0, 0.3556], ["Cu", "2a", 0, 0, 0], ["H", "4d", 0, 0.5, 0.25]], "relaxed_in": "r²SCAN", "starting_structure": "a calculated one from the Open Quantum Materials Database"}, "ground_state": {"method": "r²SCAN", "program": "dft", "energy_above_hull_meV_per_atom": 53}, "notes_on_the_results": {"notes": ["By their coarse meshes of k-points, the list's energies can be several meV off.", "Spins are opposed in all of the Ti–Ti pairs at 2.98 Å and in none at 3.10 Å. The spins form (001) layers 2.2 to 3.0 Å apart, two up and two down. Only some starts reach its moments, and DFT often gives such a metal moments that the real one lacks, so this one's may not be real.", "This is the lowest state found from ten collinear starts. The list's distances and energies, per Ti, are from rougher runs with fewer k-points, on the structure relaxed from parallel spins. With the two compared states relaxed and with the full k-points, this state lies 6.1 meV per Ti below the state without moments."]}}